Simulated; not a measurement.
{"formula": "PbTiO3", "space_group": "C2/c", "property": "band gap", "method": {"name": "HSE06, without phonons or spin–orbit coupling, but for the values that name the coupling", "program": "dft", "known_error": "In our tests on 25 oxides of early transition metals to which it gave 2 to 4 eV, HSE06 missed the measured gap, mostly an edge of absorption, by 0.4 eV on average, and was usually too wide."}, "notes": ["HSE06's band edges were sought on its k-mesh, at points where the ground state's bands lie at or near their edges, and where its own levels pointed to a narrower gap. So a place that symmetry doesn't fix is usually taken from those bands, and is only rough.", "The change that spin–orbit coupling makes to the gap is from HSE06 made self-consistent with it.", "Coordinates of k are in the reciprocal axes of the conventional cell."], "caution": "The crystal's structure or ground state is in some doubt; see the notes after the results.", "values": {"band_gap_eV": 3.85, "gap_type": "indirect", "valence_top_at": "near k = (0.81, 0.06, 0.25)", "conduction_bottom_at": "near k = (0.66, 0.04, −0.46)", "least_direct_gap_eV": 3.96, "least_direct_gap_at": "near k = (0.64, 0, 0.51)", "band_gap_with_spin_orbit_eV": 3.75, "least_direct_gap_with_spin_orbit_eV": 3.84}, "structure": {"cell": {"a": 10.282, "b": 11.968, "c": 5.163, "beta": 88.39}, "sites": [["Pb", "8f", 0.1973, 0.1523, 0.2499], ["Ti", "4e", 0, 0.4304, 0.25], ["Ti", "4e", 0, 0.6977, 0.25], ["O", "8f", 0.0962, 0.4388, 0.9158], ["O", "8f", 0.102, 0.323, 0.4198], ["O", "8f", 0.1381, 0.2159, 0.8516]], "relaxed_in": "r²SCAN", "starting_structure": "a calculated one from the Alexandria database"}, "ground_state": {"method": "r²SCAN", "program": "dft", "energy_above_hull_meV_per_atom": 44, "band_gap_eV": 3.01, "band_gap_with_spin_orbit_eV": 2.92, "magnetic_order": "none"}, "notes_on_the_results": {"notes": ["The remaining notes are on the crystal's structure and ground state.", "The crystal's relaxation moved far from the starting structure.", "The crystal lies 44 meV per atom above another structure of this formula, a measured one (COD 2107521) in space group P4mm."]}, "run_times": {"this_property": ["HSE06 single point with band energies (20 atoms, 16 k-points, bands at 3 k-points): 24 s on 16 vCPUs (AMD EPYC).", "HSE06+SOC single point with band energies (20 atoms, 16 k-points, bands at 3 k-points): 1.9 min on 32 vCPUs (AMD EPYC).", "Together these used 66 vCPU-minutes."]}}